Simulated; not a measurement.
{"formula": "Ca3Mg2Zn9", "space_group": "Immm", "property": "optical response and colour of a metal", "method": {"name": "r²SCAN", "program": "dft", "known_error": "In our tests on 21 metals, its reflectance near 633 nm missed the measured one by 4 percentage points in the median, but by 19 to 28 in copper, TiN and AuAl₂, and in an earlier test by 38 in VN."}, "notes": ["The spectrum is that of independent particles, without local fields or spin–orbit coupling. The free electrons' damping isn't calculated, but taken as 0.1 eV. The transitions between bands are smeared by 0.1 eV, and their lifetimes, which would smooth peaks and dips, are left out.", "A reflectance is a flat surface's at normal incidence, and the colour is that of its mirror reflection in daylight. They and ε are means over polarisations. The film is free-standing and has that mean ε, and the sunlight is AM1.5G. The sphere is far smaller than the wavelength, and a value for a range is a mean over photon energy.", "The lowest plasmon is taken as the first energy at which ε₁ rises through zero with an ε₂ under 2, or under 5 if that zero is sharp. The strongest peak of energy loss can lie far higher. Over 8 eV ε₁ often grazes zero, so the plasmon can be many eV wide, and another zero could have counted. Its energy hasn't been tested against measurement."], "structure": {"cell": {"a": 4.493, "b": 8.779, "c": 13.632}, "sites": [["Ca", "2a", 0, 0, 0], ["Ca", "4i", 0, 0, 0.2887], ["Mg", "4h", 0, 0.1869, 0.5], ["Zn", "2d", 0.5, 0, 0.5], ["Zn", "8l", 0, 0.2874, 0.1372], ["Zn", "8l", 0, 0.3544, 0.3315]], "relaxed_in": "r²SCAN", "starting_structure": "a calculated one from the Alexandria database"}, "values": {"unscreened_plasma_energy_of_free_electrons_eV": 4.43, "least_unscreened_plasma_energy_over_polarisations_eV": 4.14, "polarisation_of_plasmon_and_onset": "along a", "lowest_plasmon_eV": 11.48, "interband_onset_eV": null, "reflectance_percent": {"450 nm": 65, "550 nm": 69, "633 nm": 70, "650 nm": 71}, "permittivity_at_633_nm": {"ε1": -15, "ε2": 21}, "interband_ε2": {"0.5 eV": 78, "0.75 eV": 61, "1 eV": 45, "1.25 eV": 35, "1.5 eV": 37, "2 eV": 20, "3 eV": 9.8, "5 eV": 3.9}, "plasmonic_quality_−ε1/ε2_at_633_nm": 0.72, "colour_CIELAB": {"L*": 87, "a*": 0, "b*": 3, "C*": 3}, "sunlight_absorbed_by_an_opaque_piece_percent": 29, "daylight_through_a_10_nm_film_percent": 22, "width_of_hyperbolic_range_eV": 0.0, "absorption_of_a_small_sphere_in_water_um2_per_um3": {"400 to 700 nm": 15, "700 to 1350 nm": 3.5}, "mean_interband_ε2_from_800_to_2500_nm": 48}, "ground_state": {"method": "r²SCAN", "program": "dft", "energy_above_hull_meV_per_atom": 6, "magnetic_order": "none"}, "notes_on_the_results": {"notes": ["The free electrons' plasma energy is 4.43 eV (4.9 along a, 4.2 along b and 4.1 along c). The plasmon is given for light polarised along a, where the crystal conducts best. With the transitions between bands, the lowest plasmon lies at 11.48 eV, where that polarisation's ε₁ rises through zero and ε₂, with the free electrons' part, is 0.52.", "For light polarised along a, the ε₂ of the transitions between bands is already over 1 at 0.3 eV, the lowest energy that is looked at, so no onset is given. A clear window, in which it stays under 1 just above the plasmon, is looked for only where the plasmon lies under 5 eV.", "At 633 nm, depending on the polarisation, it reflects 68% along a, 72% along b and 71% along c, a contrast of 3 points by the unrounded values.", "The absorption of a small sphere of it in water has no strong, clear peak between 0.5 and 5 eV, but rises to 135 μm² per μm³ by 5 eV. The sphere's plasmon needs ε₁ near −3.5 and a small ε₂.", "From 1.29 eV to 1.41 eV, ε₁ is negative for one polarisation and positive for another. But to count as hyperbolic it has to be larger in size than ε₂ in both, and no such range is 0.05 eV wide. Within that stretch it comes nearest at 1.36 eV, where ε is −13 + 33i along a, −19 + 38i along b and 2.1 + 38i along c."]}, "run_times": {"this_property": ["r²SCAN single point with independent-particle optics (14 atoms, 288 k-points, 144-point k-mesh for the optics, 174 bands, k·p interpolation between the k-points): 41 s on 16 vCPUs (AMD EPYC)."]}}